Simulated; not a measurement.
{"formula": "BaCr3(BO3)4", "space_group": "R32", "property": "plasma frequency and Fermi velocity", "method": {"name": "r²SCAN+U (U = 1 eV on Cr)", "program": "The DFT code and BoltzTraP2 26.3.1", "known_error": "In our tests on 28 metals, its plasma frequencies missed the measured ones by 13% in the median and were mostly too high, most of all in the magnets Fe and FeSn, at 1.7 and 2.6 times the measured."}, "notes": ["BoltzTraP2 interpolated the bands from 888 irreducible k-points. The sums over the Fermi surface are at 300 K, without spin–orbit coupling. The plasma frequency is Drude's, unscreened. All electrons are taken to have one mean free path λ, which isn't calculated. Correlations that make electrons heavier are left out.", "These figures depend on the U, and this method can leave a real Mott insulator metallic.", "These are the figures of the magnetic order that is given, and can change much with that order.", "The remaining notes are on the crystal's structure and ground state.", "r²SCAN+U can choose the wrong magnetic order, or give one to a crystal that really has none."], "caution": "The crystal's structure or ground state is in some doubt; see the notes after the results.", "values": {"plasma_frequency_eV": 0.64, "rms_fermi_velocity_1e5_m_per_s": 0.63, "resistivity_times_mean_free_path_1e-16_ohm_m2": 84.2, "lowest_plasma_frequency_eV": 0.57, "highest_plasma_frequency_eV": 0.75, "resistivity_times_mean_free_path_along_best_axis_1e-16_ohm_m2": 63.0, "resistivity_times_mean_free_path_along_worst_axis_1e-16_ohm_m2": 101, "spin_polarisation_of_current_percent": 100}, "structure": {"cell": {"a": 9.566, "c": 7.734}, "sites": [["Ba", "3a", 0, 0, 0], ["Cr", "9d", 0.5563, 0, 0], ["B", "3b", 0, 0, 0.5], ["B", "9e", 0.4394, 0, 0.5], ["O", "9e", 0.5862, 0, 0.5], ["O", "9e", 0.8542, 0, 0.5], ["O", "18f", 0.0298, 0.2234, 0.2064]], "relaxed_in": "r²SCAN+U (U = 1 eV on Cr)", "starting_structure": "a calculated one from the Alexandria database"}, "ground_state": {"method": "r²SCAN+U", "program": "dft", "energy_above_hull_meV_per_atom": 92, "magnetic_order": "ferromagnetic"}, "notes_on_the_results": {"notes": ["The plasma frequency is 0.57 eV in the ab plane and 0.75 along c, with a root mean square of 0.64.", "The resistivity times λ is 101 × 10⁻¹⁶ Ω m² in the ab plane and 63.0 along c, with a harmonic mean of 84.2.", "The mean plasma frequency is 0.64 eV for the majority spin and 0.00 eV for the minority spin, which add in squares. In these sums the two spins have 0.39 and 0.00 states per eV and atom. With one relaxation time, the current's spin polarisation is 100%, in favour of the majority spin.", "The remaining notes are on the crystal's structure and ground state.", "The ground state's Fermi level lies about 0.3 eV below a gap of about 2.5 eV, with 1 hole between them for every 20 atoms. A functional without exact exchange, or a high symmetry, can spread out a carrier that the real crystal traps.", "The crystal comes out as a metal with its U, which suits insulators: a U favours moments, and an order of charges or orbitals that would open a gap can be missed."]}, "run_times": {"this_property": ["r²SCAN+U single point with band energies, 8 runs (20 atoms, 8×8×8 k-mesh, spin-polarised): from 37 s (bands at 52 k-points) to 1.7 min (bands at 444 k-points) on 16 vCPUs (AMD EPYC), summing to 10 min.", "BoltzTraP2, band interpolation and Boltzmann transport, 4 runs (20 atoms, 8 bands): from 3 s (52 irreducible k-points) to 6 s (888 irreducible k-points) on 4 vCPUs (Intel Xeon), summing to 15 s.", "Together these used 2.7 vCPU-hours."]}}